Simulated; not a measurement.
{"formula": "KCu2NbSe4", "space_group": "Ama2", "property": "effective masses", "method": {"name": "r²SCAN+rVV10 without spin–orbit coupling or phonons, as the bare bands' conductivity masses, averaged over each edge's carriers at 300 K", "program": "The DFT code and BoltzTraP2 26.3.1", "known_error": "In our tests against HSE06 with spin–orbit coupling, r²SCAN's mean masses were 8% off for the electrons of 12 semiconductors and 13% off for the holes of nine, which were mostly too light."}, "notes": ["A carrier's mass is the harmonic mean over directions.", "The distance to the next band is the least at one k-point, among the states within 0.1 eV of the edge.", "Coordinates of k are in the reciprocal axes of the conventional cell.", "The remaining notes are on the crystal's structure and ground state.", "r²SCAN+rVV10 puts Cu's and Ag's filled d levels too high, so such a compound's gap is typically 0.6 to 1.1 eV too narrow, and can close."], "structure": {"cell": {"a": 7.62, "b": 18.814, "c": 5.639}, "sites": [["K", "4b", 0.25, 0.1822, 0], ["Cu", "4a", 0, 0, 0.2634], ["Cu", "4b", 0.25, 0.3929, 0.2453], ["Nb", "4b", 0.25, 0.3895, 0.7454], ["Se", "4b", 0.25, 0.2868, 0.4904], ["Se", "4b", 0.25, 0.4972, 0.4972], ["Se", "8c", 0.0089, 0.1076, 0.4964]], "relaxed_in": "r²SCAN+rVV10", "starting_structure": "a measured one from the Crystallography Open Database"}, "values": {"electron_mass_mₑ": 1.9, "electron_masses_by_direction_mₑ": {"along a": 0.98, "along c": 1.9, "along b": 18}, "electron_density_of_states_mass_mₑ": 3.5, "effective_density_of_conduction_states_at_300_K_per_cm3": 1.6e+20, "conduction_bottom_at": "near k = (0, 0, 0.44)", "distance_to_the_next_conduction_band_eV": 0.0, "hole_mass_mₑ": 1.2, "hole_masses_by_direction_mₑ": {"along a": 0.61, "along b": 2.1, "along c": 2.5}, "hole_density_of_states_mass_mₑ": 2.0, "effective_density_of_valence_states_at_300_K_per_cm3": 7e+19, "valence_top_at": "zone-boundary point k = (0, 1, 0)", "distance_to_the_next_valence_band_eV": 0.0}, "ground_state": {"method": "r²SCAN+rVV10", "program": "dft", "energy_above_hull_meV_per_atom": 0, "magnetic_order": "none"}, "run_times": {"this_property": ["r²SCAN+rVV10 single point with band energies, 6 runs (16 atoms, 24 k-points): from 19 s (bands at 34 k-points) to 80 s (bands at 320 k-points) on 16 vCPUs (AMD EPYC), summing to 5.2 min.", "r²SCAN+rVV10 single point with band energies (16 atoms, 24 k-points, bands at 1 k-point): 22 s on 4 vCPUs (AMD EPYC).", "BoltzTraP2, band interpolation and Boltzmann transport (16 atoms, 8 bands, 483 irreducible k-points): 16 s on 4 vCPUs (AMD EPYC).", "Together these used 86 vCPU-minutes."]}}